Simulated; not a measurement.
{"formula": "Ba2MgWO6", "space_group": "Fm-3m", "property": "quasiparticle band gap", "method": {"name": "G₀W₀ from r²SCAN, without phonons or spin–orbit coupling, but for the values that name the coupling", "program": "dft", "known_error": "In our tests on 47 oxides of early transition metals, G₀W₀ from r²SCAN was nearly always too wide: by 0.3 eV on average against ten band gaps, and by 1.2 against 37 edges of absorption. With Ti, V or Cr that is probably partly because our basis is incomplete."}, "notes": ["For the gap with spin–orbit coupling, each band edge is moved as the coupling moves it in r²SCAN.", "Excitons absorb light below this gap: by some tens of meV in a covalent semiconductor, by up to several tenths of an eV in an oxide, and by 1 to 4 eV where molecular ions or separate groups, such as NO₂⁻ or VO₄³⁻, hold them.", "The DFT code gives the quasiparticle levels, and our own scripts extrapolate them in plane waves and k-points and interpolate them onto a denser mesh of k-points."], "values": {"band_gap_eV": 4.79, "gap_type": "indirect", "valence_top_at": "Γ", "conduction_bottom_at": "X", "least_direct_gap_eV": 4.85, "least_direct_gap_at": "X", "numerical_error_eV": 0.06, "quasiparticle_weight_at_valence_top": 0.76, "quasiparticle_weight_at_conduction_bottom": 0.81, "gap_between_the_same_states_in_r²SCAN_eV": 3.33, "gap_between_the_same_states_with_bare_exchange_eV": 13.3, "band_gap_with_spin_orbit_eV": 4.76, "least_direct_gap_with_spin_orbit_eV": 4.83}, "structure": {"cell": {"a": 8.113}, "sites": [["Ba", "8c", 0.25, 0.25, 0.25], ["Mg", "4a", 0, 0, 0], ["W", "4b", 0.5, 0.5, 0.5], ["O", "24e", 0.262, 0, 0]], "relaxed_in": "r²SCAN", "starting_structure": "a measured one from the Crystallography Open Database"}, "ground_state": {"method": "r²SCAN", "program": "dft", "energy_above_hull_meV_per_atom": 0, "band_gap_eV": 3.33, "band_gap_with_spin_orbit_eV": 3.3, "magnetic_order": "none"}, "notes_on_the_results": {"notes": ["On 64 k-points, with the screening and the empty bands cut off at 100 eV, G₀W₀'s gap is an unconverged 4.59 eV. Extrapolating the mesh, from 16 and 64 points, changes that by 0.00 eV. Extrapolating the basis, by runs with harder PAW files and cutoffs of up to 400 eV on a coarser mesh, and by a remainder that is fitted to higher cutoffs in small cells, changes it by +0.20 eV. The numerical error is about ±0.06 eV, mostly from the basis."]}, "run_times": {"this_property": ["G₀W₀@r²SCAN quasiparticle energies with their ground state, 5 runs (10 atoms): from 7 s (4 k-points, 343 bands, 100 eV screening cutoff) to 24 s (4 k-points, 1,318 bands, 260 eV screening cutoff) on 4 vCPUs (AMD EPYC), summing to 82 s.", "G₀W₀@r²SCAN quasiparticle energies with their ground state (10 atoms, 4 k-points, 2,472 bands, 400 eV screening cutoff): 32 s on 16 vCPUs (AMD EPYC).", "r²SCAN single point with band energies (10 atoms, 4×4×4 k-mesh, bands at 4 k-points): 5 s on 4 vCPUs (AMD EPYC).", "r²SCAN+SOC single point with band energies (10 atoms, 4×4×4 k-mesh, with a search for the band edges over many further k-points): 7 s on 16 vCPUs (AMD EPYC).", "Together these used 16 vCPU-minutes."]}}